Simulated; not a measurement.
{"formula": "C10H8Cl2N2O2", "space_group": "Cc", "property": "electric field gradients and quadrupole couplings", "method": {"name": "r²SCAN+rVV10", "program": "dft", "known_error": "In our tests on 74 crystals, 83 quadrupole couplings of various elements lay typically 10% from the measured ones, and within 25% four times in five, though small ones can be far off."}, "notes": ["The gradients are for atoms at rest. Vzz is the tensor's principal value of largest size. A coupling is the size of eQVzz/h, for the isotope's tabulated quadrupole moment Q (Stone, IAEA, INDC(NDS)-0833, 2021). A site's number counts its element's sites in the structure's order.", "Our tests had no ²H, and no ¹⁴N in a molecule. Where water or a CH₃, NH₃ or NH₄ group turns, a measured coupling is an average, and can be far smaller.", "The remaining notes are on the crystal's structure and ground state.", "In a crystal of molecules, the gap in r²SCAN+rVV10 was typically 35 to 45% narrower than by G₀W₀ in our tests."], "caution": "Some of these results are doubtful; see the notes after them.", "structure": {"cell": {"a": 12.983, "b": 10.769, "c": 7.321, "beta": 103.54}, "sites": [["C", "4a", 0, 0.099, 0], ["C", "4a", 0.05, 0.1574, 0.8609], ["C", "4a", 0.092, 0.2494, 0.2313], ["C", "4a", 0.1021, 0.265, 0.8917], ["C", "4a", 0.1185, 0.3297, 0.0743], ["C", "4a", 0.2133, 0.2231, 0.301], ["C", "4a", 0.2361, 0.3376, 0.1908], ["C", "4a", 0.2529, 0.1052, 0.2388], ["C", "4a", 0.3209, 0.1039, 0.1276], ["C", "4a", 0.3605, 0.2177, 0.0551], ["H", "4a", 0.0356, 0.1123, 0.725], ["H", "4a", 0.0646, 0.305, 0.3346], ["H", "4a", 0.1314, 0.3103, 0.7816], ["H", "4a", 0.2266, 0.0196, 0.2919], ["H", "4a", 0.2462, 0.4211, 0.2775], ["H", "4a", 0.3528, 0.0177, 0.0883], ["H", "4a", 0.3555, 0.4054, 0.0603], ["H", "4a", 0.4789, 0.3846, 0.766], ["O", "4a", 0.4294, 0.2132, 0.9641], ["O", "4a", 0.4385, 0.4905, 0.4543], ["N", "4a", 0.0205, 0.1481, 0.1738], ["N", "4a", 0.3203, 0.3273, 0.0971], ["Cl", "4a", 0.0523, 0.4773, 0.0314], ["Cl", "4a", 0.2633, 0.2313, 0.5539]], "relaxed_in": "r²SCAN+rVV10", "starting_structure": "a measured one from the Crystallography Open Database"}, "values": {"sites": {"C1": {"Vzz_1e21_V_per_m2": 3.47, "asymmetry": 0.49}, "C2": {"Vzz_1e21_V_per_m2": 2.54, "asymmetry": 0.67}, "C3": {"Vzz_1e21_V_per_m2": -2.43, "asymmetry": 0.89}, "C4": {"Vzz_1e21_V_per_m2": 3.46, "asymmetry": 0.54}, "C5": {"Vzz_1e21_V_per_m2": 3.78, "asymmetry": 0.05}, "C6": {"Vzz_1e21_V_per_m2": 4.18, "asymmetry": 0.04}, "C7": {"Vzz_1e21_V_per_m2": 1.9, "asymmetry": 0.95}, "C8": {"Vzz_1e21_V_per_m2": 3.01, "asymmetry": 0.66}, "C9": {"Vzz_1e21_V_per_m2": 2.95, "asymmetry": 0.52}, "C10": {"Vzz_1e21_V_per_m2": 3.37, "asymmetry": 0.5}, "H1": {"Vzz_1e21_V_per_m2": 2.82, "asymmetry": 0.06, "isotope": "2H", "quadrupole_coupling_size_MHz": 0.195, "highest_NQR_line_MHz": 0.149}, "H2": {"Vzz_1e21_V_per_m2": 2.61, "asymmetry": 0.04, "isotope": "2H", "quadrupole_coupling_size_MHz": 0.18, "highest_NQR_line_MHz": 0.137}, "H3": {"Vzz_1e21_V_per_m2": 2.79, "asymmetry": 0.05, "isotope": "2H", "quadrupole_coupling_size_MHz": 0.193, "highest_NQR_line_MHz": 0.147}, "H4": {"Vzz_1e21_V_per_m2": 2.81, "asymmetry": 0.05, "isotope": "2H", "quadrupole_coupling_size_MHz": 0.194, "highest_NQR_line_MHz": 0.148}, "H5": {"Vzz_1e21_V_per_m2": 2.66, "asymmetry": 0.05, "isotope": "2H", "quadrupole_coupling_size_MHz": 0.184, "highest_NQR_line_MHz": 0.14}, "H6": {"Vzz_1e21_V_per_m2": 2.83, "asymmetry": 0.05, "isotope": "2H", "quadrupole_coupling_size_MHz": 0.196, "highest_NQR_line_MHz": 0.149}, "H7": {"Vzz_1e21_V_per_m2": 2.97, "asymmetry": 0.19, "isotope": "2H", "quadrupole_coupling_size_MHz": 0.205, "highest_NQR_line_MHz": 0.164}, "H8": {"Vzz_1e21_V_per_m2": 3.16, "asymmetry": 0.18, "isotope": "2H", "quadrupole_coupling_size_MHz": 0.218, "highest_NQR_line_MHz": 0.174}, "O1": {"Vzz_1e21_V_per_m2": -15.2, "asymmetry": 0.22, "isotope": "17O", "quadrupole_coupling_size_MHz": 9.44, "highest_NQR_line_MHz": 2.8}, "O2": {"Vzz_1e21_V_per_m2": -14.1, "asymmetry": 0.45, "isotope": "17O", "quadrupole_coupling_size_MHz": 8.73, "highest_NQR_line_MHz": 2.53}, "N1": {"Vzz_1e21_V_per_m2": -7.66, "asymmetry": 0.31, "isotope": "14N", "quadrupole_coupling_size_MHz": 3.79, "highest_NQR_line_MHz": 3.13}, "N2": {"Vzz_1e21_V_per_m2": -7.86, "asymmetry": 0.38, "isotope": "14N", "quadrupole_coupling_size_MHz": 3.89, "highest_NQR_line_MHz": 3.28}, "Cl1": {"Vzz_1e21_V_per_m2": 35.2, "asymmetry": 0.06, "Vzz_axis": "towards a neighbouring C", "isotope": "35Cl", "quadrupole_coupling_size_MHz": 69.5, "highest_NQR_line_MHz": 34.8}, "Cl2": {"Vzz_1e21_V_per_m2": 34.4, "asymmetry": 0.04, "Vzz_axis": "towards a neighbouring C", "isotope": "35Cl", "quadrupole_coupling_size_MHz": 67.9, "highest_NQR_line_MHz": 33.9}}}, "ground_state": {"method": "r²SCAN+rVV10", "program": "dft", "energy_above_hull_meV_per_atom": 332, "magnetic_order": "none"}, "notes_on_the_results": {"notes": ["By Löwdin's projections, Cl1's p orbital along the axis of Vzz holds 1.27 electrons, and the two across it 1.95 each on average; Cl2's p orbital along the axis of Vzz holds 1.29 electrons, and the two across it 1.95 each on average. These counts move charge from anions to cations, so they compare only between sites with like neighbours, and to about 0.03 electron. In our tests such counts followed large changes of a gradient, but not always those of about 10%.", "Where the asymmetry is near 1, Vzz's sign and axis say little.", "The remaining notes are on the crystal's structure and ground state.", "Another structure of this formula, a measured one (COD 4508711) in space group Fdd2, made of separate C₅H₄ONCl molecules, lies 16 meV per atom below the crystal."]}, "run_times": {"this_property": ["r²SCAN+rVV10 single point with electric field gradients (48 atoms, 80 k-points): 12 s on 16 vCPUs (AMD EPYC).", "r²SCAN+rVV10 single point (48 atoms, 80 k-points): 27 s on 16 vCPUs (AMD EPYC).", "Together these used 10 vCPU-minutes."]}}